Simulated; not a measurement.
{"step": "CCHCHCHCO* → CCHCHCHC* + O*", "face": "Rh(111)", "about": "Part of a network of reactions for the thermal atomic layer deposition of Rh on itself. The slab was cut from the crystal at rev-vdW-DF2's lattice (a = 3.811 Å), and is 6.6 Å thick, with its lowest 50% of atoms held. In rev-vdW-DF2's tests of this slab with Cl, CO and an adatom, a finer k-mesh than the energies' moved an energy of adsorption by up to 0.01 eV (0.6%), a wider cell (where the site was the same) by 0.04 eV (2.1%), and more held layers by 0.06 eV (3.0%), where the percentages are of those energies' mean size. The clean slab has no moment in rev-vdW-DF2, but r²SCAN+rVV10 has a magnetic state that is 3 meV an atom lower, which isn't used.", "method": "Plane-wave PAW DFT in our DFT code. rev-vdW-DF2 made the structures and vibrations, from starts that learned potentials proposed, and r²SCAN+rVV10, optB88-vdW and RPBE are single points on those structures. optB88-vdW is close kin to rev-vdW-DF2, so their agreement shows little, and RPBE has no dispersion, so it binds large fragments too weakly. A star marks what is adsorbed. Each fragment is alone in its cell on a clean face, where a film that grows is crowded and rough. Energies are electronic, with no zero-point energy unless they say so. The slab is Rh64, with its lowest 32 atoms held, in a cell of 1.01 nm² by 25 Å, with a dipole correction. Its k-mesh is 2×2 shifted for structures and 3×3 shifted for energies, which are extrapolated from a Gaussian smearing of 0.2 eV. Each energy had a search for lower electronic states. rev-vdW-DF2's also tested for a magnet, and the other methods have spin only where it found one. Wavenumbers are with the slab held still, so by the reduced mass the stretch of a bond to one of its atoms is too low, by up to about half where that atom is much the lighter. Reactants and products are each at their lowest found, and apart, from runs that aren't among those timed here. Atoms count as bonded within 1.22 times the sum of their covalent radii plus 0.1 Å, and hollows of different stacking aren't told apart.", "search": "The learned potential PET-MAD began 18 scans and 40 guesses with the bonds half made, and refined the lowest, which it also tried at 24 other places. Another learned potential climbed from 32 copies of the lowest tops. DFT tried 4 of the lowest paths, and a lower one may exist. Moves between sites and conformers are taken to be faster than the step. One calculator jumped between all these structures, which is the likely cause of any warning on its trajectory's energy.", "known_errors": ["Against 15 barriers of small molecules on Ru, Rh, Ir and NiAl, derived from measurements (three are those of functionals that match molecular beams, one of them RPBE), the mean absolute error was 0.41 eV (46% of the mean size) in rev-vdW-DF2, 0.50 (55%) in r²SCAN+rVV10, 0.35 (39%) in optB88-vdW and 0.16 (18%) in RPBE. On average rev-vdW-DF2 put the 7 from the gas 0.56 eV (77%) too low, the 5 splittings on the surface 0.29 eV (31%) too low and the 3 recombinations 0.28 eV (22%) too high. In rev-vdW-DF2, 29 differences between them of over 0.2 eV (0.87 on average) were 58% off, and 86% had the right sign. So rev-vdW-DF2 missed our pass mark (0.2 eV and 25%, with differences under 50% off and 85% right in sign). RPBE met it. Trends between faces are barely tested. No measured case had a halogen, a precursor or a large ligand, or was on Mo or a silicide.", "A random 162 steps were searched again on PET-MAD alone, about three times as hard and from another seed. In rev-vdW-DF2 its top was over 0.1 eV lower (about 14% of a typical barrier) in 24, and that much higher in 11. Only 10 of the lower ones were converged saddles that lead to the products, and those were at most 0.5 eV lower.", "As a test of the program alone, VASP made r²SCAN+rVV10 single points on the same structures for 1099 steps of smaller fragments without spin. Its barriers differed from our DFT code's by a mean 0.004 eV (0.6% of their mean size), and by at most 0.03."], "outcome": "The top is a saddle that was converged on DFT's forces, with a negative curvature along its mode. DFT relaxations from its two sides gave the structures before and after it. Those could stop at 0.05 eV/Å, so either may be a shelf and no true minimum.", "top_above_the_reactants_eV": {"rev-vdW-DF2": 1.38, "r²SCAN+rVV10": 1.49, "optB88-vdW": 1.37, "RPBE": 1.41, "range": "0.12 eV, 8% of their mean size (0.12 eV without RPBE)"}, "reaction_energy_eV": {"rev-vdW-DF2": -0.28, "r²SCAN+rVV10": -0.32, "optB88-vdW": -0.32, "RPBE": -0.29, "range": "0.04 eV, 13% of their mean size (0.04 eV without RPBE)", "signs": "agree"}, "rates": {"about": "By transition-state theory, at kT/h over the highest in free energy of the top and the two sides, with no tunnelling, diffusion or count of equivalent paths. Where two fragments meet, a constant is per site, and is to be multiplied by both coverages. The adsorbate's atoms vibrate harmonically on a rigid slab, with imaginary modes and those under 50 cm⁻¹ raised to that, which understates the entropy of what is loosely bound.", "°C": [200, 300, 400], "forward": {"rev-vdW-DF2_zero_point_change_to_the_top_eV": -0.06, "rev-vdW-DF2_prefactor_over_the_top_at_300_°C_per_s": "1.2e+13", "log10_rate_constant_per_s": {"rev-vdW-DF2": [-1.0, 1.5, 3.3], "r²SCAN+rVV10": [-2.2, 0.6, 2.5], "optB88-vdW": [-0.9, 1.6, 3.4], "RPBE": [-1.3, 1.2, 3.1], "range": [1.3, 1.0, 0.9], "range_without_RPBE": [1.3, 1.0, 0.9]}}, "backward": {"rev-vdW-DF2_zero_point_change_to_the_top_eV": -0.03, "rev-vdW-DF2_prefactor_over_the_top_at_300_°C_per_s": "7.5e+12", "log10_rate_constant_per_s": {"rev-vdW-DF2": [-4.6, -1.5, 0.6], "r²SCAN+rVV10": [-6.2, -2.8, -0.5], "optB88-vdW": [-4.8, -1.7, 0.5], "RPBE": [-5.0, -1.9, 0.4], "range": [1.6, 1.3, 1.1], "range_without_RPBE": [1.6, 1.3, 1.1]}}}, "in_rev-vdW-DF2": {"apart": {"CCHCHCHCO*": "C to 3 Rh (×2); C to 1 Rh (×3); O to 1 Rh", "CCHCHCHC*": "C to 3 Rh (×2); C to 1 Rh (×2)", "O*": "O to 3 Rh"}, "along_the_path": {"before": {"eV_against_the_top_on_the_structures_mesh": -1.34, "parting_C8–O9_Å": 1.28, "bonded": "C to 3 Rh; C to 1 Rh (×3); C to 2 Rh; O to 1 Rh"}, "top": {"eV_against_the_top_on_the_structures_mesh": 0.0, "parting_C8–O9_Å": 1.89, "bonded": "C to 3 Rh (×2); C to 1 Rh (×2); O to 2 Rh"}, "after": {"eV_against_the_top_on_the_structures_mesh": -1.37, "parting_C8–O9_Å": 2.95, "bonded": "C to 3 Rh (×2); C to 1 Rh; O to 3 Rh"}}, "at_the_top": {"bonds_to_the_slab_Å": {"C1–Rh(s)": [1.95, 1.98, 2.03], "C2–Rh(s)": [2.31], "C6–Rh(s)": [2.35], "C8–Rh(s)": [1.93, 1.98, 2.23], "O9–Rh(s)": [2.01, 2.07]}, "own_bonds_Å": {"C1–C2": 1.42, "C2–H3": 1.09, "C2–C4": 1.42, "C4–H5": 1.09, "C4–C6": 1.41, "C6–H7": 1.09, "C6–C8": 1.43}, "bader_charge_e": -1.03, "bader_charges_e": {"C1": -0.33, "C2": -0.04, "H3": 0.07, "C4": -0.01, "H5": 0.06, "C6": -0.04, "H7": 0.07, "C8": -0.13, "O9": -0.69}, "work_function_eV": {"clean": 5.43, "with_it": 4.84}, "d_band_centre_of_the_bonded_atoms_when_clean_eV": -1.77, "largest_move_of_a_slab_atom_Å": 0.15, "wavenumbers_cm-1": "479i 96 171 241 247 295 360 422 449 487 516 536 621 734 802 822 902 976 1116 1172 1188 1320 1396 1413 3056 3064 3082", "structure_Å": "C1 0.00 0.00 1.26; C2 -0.95 -0.30 2.27; H3 -0.87 -1.23 2.83; C4 -1.91 0.66 2.71; H5 -2.64 0.33 3.46; C6 -1.98 2.01 2.31; H7 -2.63 2.69 2.86; C8 -1.11 2.52 1.30; O9 -0.05 4.05 1.62; Rh(s) -1.45 -0.79 0.07; Rh(s) 1.36 -0.78 0.10; Rh(s) 0.02 1.58 0.05; Rh(s) -2.78 1.61 0.14; Rh(s) -1.42 4.04 0.07; Rh(s) 1.30 3.93 0.14"}}, "run_times": ["a search for a fragment's poses with the learned potential PET-MAD (73 atoms): 494 s on 16 vCPUs (AMD EPYC).", "a search for a step's saddles with the learned potential PET-MAD (73 atoms): 767 s on 16 vCPUs (AMD EPYC).", "rev-vdW-DF2 search for a saddle and its ends in our DFT code, with the learned potential PET-MAD choosing the steps, 2 runs (73 atoms): 388 to 731 s each on 16 vCPUs (AMD EPYC).", "rev-vdW-DF2 relaxation of a slab in our DFT code (64 atoms): 27 s on 16 vCPUs (AMD EPYC).", "rev-vdW-DF2 single point on a slab in our DFT code, with a search for lower electronic states, 3 runs (64 to 73 atoms): 18 to 252 s each on 16 vCPUs (AMD EPYC).", "r²SCAN+rVV10 single point on a slab in our DFT code, with a search for lower electronic states, 2 runs (64 to 73 atoms): 101 to 142 s each on 16 vCPUs (AMD EPYC).", "optB88-vdW single point on a slab in our DFT code, with a search for lower electronic states, 2 runs (64 to 73 atoms): 40 to 53 s each on 16 vCPUs (AMD EPYC).", "RPBE single point on a slab in our DFT code, with a search for lower electronic states, 2 runs (64 to 73 atoms): 29 to 42 s each on 16 vCPUs (AMD EPYC).", "searches for saddles and their ends with a learned potential, and not DFT (73 atoms): 15 s on one shared H100.", "rev-vdW-DF2 force constants of an adsorbate by finite differences in our DFT code, 2 runs (73 atoms): 375 to 399 s each on 16 vCPUs (AMD EPYC)."]}